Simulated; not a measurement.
{"formula": "CuMgVO4", "space_group": "Cmcm", "property": "phonon spectrum", "method": {"name": "harmonic phonons by finite displacements in r²SCAN", "program": "The DFT code for the forces and phonopy 4.13 for the interpolation, with our own scripts for the force constants and sums", "known_error": "In our tests of r²SCAN on insulators without moments, the highest optical frequency at Γ, without any longitudinal shift, was typically 1.3% from the measured one (91 crystals) and the entropy at 298 K 1.2% (62), with nine in ten within about 6 and 4%, but one soft polar mode was 30% too low."}, "notes": ["The force constants are from frozen waves at 8 distinct wavevectors, on a superlattice that is at least 11 Å across.", "The LO–TO splitting is from Born charges and ε∞ found by perturbation theory with r²SCAN.", "The optical frequencies at Γ are without the shift of the longitudinal modes.", "The sums over the modes are given whether or not the crystal survives to each temperature, and leave out anharmonicity and thermal expansion.", "An instability between the calculated wavevectors could be missed, as could a weak one to a uniform strain.", "The Debye temperature is that of a Debye spectrum with the same mean frequency, and can lie far from the usual one, which rests on the sound waves.", "The dispersion's lines are in the reciprocal axes of the conventional cell, and run from Γ up to the wave that doubles the primitive cell. A point with * is interpolated, which is least sure for the lowest branches, and can make a real mode imaginary. At ζ = 0 the longitudinal modes have their shift for that direction.", "Wavevectors q are in the reciprocal axes of the conventional cell. After ≡ comes the shortest equivalent one.", "The remaining notes are on the crystal's structure and ground state.", "r²SCAN binds monovalent Cu in oxides too weakly against divalent Cu and the metal, by about 0.1 eV for each Cu atom in our test against measurement. So it makes Cu₂O unstable against CuO and Cu, though the real one is stable.", "r²SCAN puts Cu's and Ag's filled d levels too high, so such a compound's gap is typically 0.8 to 1.5 eV too narrow, and can close."], "structure": {"cell": {"a": 5.7, "b": 8.624, "c": 6.246}, "sites": [["Cu", "4c", 0, 0.3362, 0.25], ["Mg", "4a", 0, 0, 0], ["V", "4c", 0, 0.6436, 0.25], ["O", "8f", 0, 0.2412, 0.5299], ["O", "8g", 0.2479, 0.0231, 0.25]], "relaxed_in": "r²SCAN", "starting_structure": "a calculated one from the Materials Project"}, "values": {"has_imaginary_modes": false, "highest_frequency_cm-1": 903, "optical_frequencies_at_gamma_cm-1": [56, 59, 78, 86, 114, 124, 180, 208, 210, 213, 240, 242, 244, 245, 262, 293, 297, 317, 329, 353, 368, 379, 382, 385, 386, 389, 408, 410, 422, 458, 473, 680, 700, 736, 744, 820, 844, 849, 853], "highest_longitudinal_frequency_at_gamma_cm-1": 903, "frequencies_at_zone_boundary_cm-1": {"q = (1, 0, 0) ≡ (0, 1, 0)": [46, 59, 76, 84, 87, 91, 132, 137, 154, 190, 197, 200, 211, 214, 219, 239, 256, 291, 293, 295, 305, 314, 318, 350, 366, 369, 376, 385, 410, 417, 424, 463, 471, 487, 685, 706, 761, 771, 823, 849, 854, 890], "q = (0, 0, 1/2)": [51, 51, 66, 66, 107, 107, 118, 118, 166, 166, 204, 204, 224, 224, 239, 239, 289, 289, 289, 289, 320, 320, 334, 334, 366, 366, 378, 378, 404, 404, 421, 421, 482, 482, 689, 689, 734, 734, 833, 833, 890, 890], "q = (1, 0, 1/2) ≡ (0, 1, 1/2)": [53, 53, 77, 77, 131, 131, 134, 134, 176, 176, 209, 209, 217, 217, 243, 243, 278, 278, 287, 287, 308, 308, 323, 323, 358, 358, 377, 377, 412, 412, 422, 422, 487, 487, 695, 695, 757, 757, 854, 854, 866, 866], "q = (1/2, 1/2, 1/2)": [57, 57, 74, 74, 122, 122, 168, 168, 180, 180, 197, 197, 228, 228, 268, 268, 284, 284, 296, 296, 298, 298, 342, 342, 356, 356, 382, 382, 390, 390, 415, 415, 482, 482, 696, 696, 754, 754, 834, 834, 878, 878], "q = (1/2, 1/2, 0)": [57, 58, 69, 80, 81, 94, 137, 158, 158, 166, 193, 198, 213, 250, 252, 268, 273, 283, 291, 304, 311, 311, 343, 356, 372, 376, 377, 383, 385, 406, 432, 435, 461, 497, 699, 718, 745, 770, 833, 838, 853, 874]}, "dispersion_cm-1": {"(ζ, 0, 0)": {"ζ = 0": [0, 0, 0, 59, 71, 78, 87, 114, 124, 180, 208, 210, 213, 242, 244, 245, 245, 262, 297, 304, 329, 353, 368, 379, 382, 385, 386, 389, 408, 410, 410, 422, 458, 473, 680, 736, 744, 816, 820, 844, 849, 853], "ζ = 1/2*": [57, 57, 71, 78, 81, 84, 139, 148, 174, 178, 191, 195, 197, 242, 263, 268, 275, 283, 295, 295, 312, 340, 348, 351, 357, 372, 372, 387, 395, 396, 420, 442, 466, 487, 703, 706, 742, 801, 835, 838, 845, 869], "ζ = 1": [46, 59, 76, 84, 87, 91, 132, 137, 154, 190, 197, 200, 211, 214, 219, 239, 256, 291, 293, 295, 305, 314, 318, 350, 366, 369, 376, 385, 410, 417, 424, 463, 471, 487, 685, 706, 761, 771, 823, 849, 854, 890]}, "(0, ζ, 0)": {"ζ = 0": [0, 0, 0, 56, 59, 78, 87, 118, 124, 180, 208, 210, 213, 240, 242, 244, 245, 262, 293, 297, 317, 353, 365, 371, 379, 382, 385, 386, 389, 410, 422, 433, 458, 510, 680, 700, 744, 747, 820, 844, 853, 903], "ζ = 1/2*": [40, 58, 59, 77, 84, 89, 94, 140, 156, 176, 192, 198, 208, 227, 229, 242, 249, 277, 291, 307, 316, 324, 333, 367, 368, 369, 383, 396, 401, 413, 427, 448, 457, 503, 682, 703, 752, 762, 819, 846, 852, 899], "ζ = 1": [46, 59, 76, 84, 87, 91, 132, 137, 154, 190, 197, 200, 211, 214, 219, 239, 256, 291, 293, 295, 305, 314, 318, 350, 366, 369, 376, 385, 410, 417, 424, 463, 471, 487, 685, 706, 761, 771, 823, 849, 854, 890]}, "(0, 0, ζ)": {"ζ = 0": [0, 0, 0, 56, 59, 78, 87, 114, 124, 180, 208, 210, 213, 240, 244, 245, 245, 262, 293, 307, 317, 329, 353, 368, 379, 382, 385, 389, 405, 408, 410, 424, 458, 473, 680, 700, 736, 744, 844, 849, 853, 893], "ζ = 1/4*": [37, 38, 57, 66, 68, 92, 108, 134, 134, 154, 209, 211, 224, 231, 235, 255, 258, 262, 303, 309, 309, 320, 345, 362, 364, 373, 379, 386, 404, 408, 417, 418, 471, 479, 682, 697, 733, 741, 839, 839, 872, 892], "ζ = 1/2": [51, 51, 66, 66, 107, 107, 118, 118, 166, 166, 204, 204, 224, 224, 239, 239, 289, 289, 289, 289, 320, 320, 334, 334, 366, 366, 378, 378, 404, 404, 421, 421, 482, 482, 689, 689, 734, 734, 833, 833, 890, 890]}}, "density_of_states": {"bin_width_cm-1": 50, "percent_of_modes": [1, 11, 6, 9, 10, 9, 11, 13, 7, 5, 0, 0, 0, 3, 3, 3, 5, 5, 0]}, "mean_frequency_cm-1": 365, "mean_frequency_by_element_cm-1": {"Cu": 106, "Mg": 293, "V": 394, "O": 440}, "debye_temperature_of_the_mean_frequency_K": 699, "widest_gap_cm-1": 170, "branch_groups": [{"branches": 34, "range_cm-1": [0, 510], "kinetic_energy_percent": {"O": 53, "Cu": 18, "Mg": 18, "V": 12}}, {"branches": 8, "range_cm-1": [680, 903], "kinetic_energy_percent": {"O": 77, "V": 23}}], "zero_point_energy_meV_per_atom": 67.8, "vibrational_free_energy_meV_per_atom": {"50 K": 67, "100 K": 66, "200 K": 56, "298 K": 38, "600 K": -52, "1000 K": -225}, "vibrational_entropy_J_per_K_mol_atoms": {"50 K": 1.8, "100 K": 5.6, "200 K": 13.7, "298 K": 20.6, "600 K": 35.4, "1000 K": 47.5}, "isochoric_heat_capacity_J_per_K_mol_atoms": {"50 K": 3.3, "100 K": 8.2, "200 K": 15.3, "298 K": 18.9, "600 K": 22.9, "1000 K": 24.2}, "isochoric_specific_heat_at_298_K_J_per_g_K": 0.653, "mean_on_site_force_constant_N_per_m": {"Cu": 71, "Mg": 133, "V": 697, "O": 231}, "rms_displacement_along_one_axis_at_298_K_Å": {"Cu": 0.148, "Mg": 0.08, "V": 0.067, "O": 0.086}, "rms_displacement_along_one_axis_at_0_K_Å": {"Cu": 0.059, "Mg": 0.052, "V": 0.038, "O": 0.057}, "rms_displacement_by_axis_at_298_K_Å": {"Cu": {"a": 0.193, "b": 0.135, "c": 0.099}, "Mg": {"a": 0.083, "b": 0.082, "c": 0.076}, "V": {"a": 0.066, "b": 0.066, "c": 0.07}, "O": {"a": 0.087, "b": 0.086, "c": 0.083}}}, "ground_state": {"method": "r²SCAN", "program": "dft", "energy_above_hull_meV_per_atom": 19, "magnetic_order": "none"}, "notes_on_the_results": {"notes": ["The zone's boundary is listed only where a wave doubles the cell. The softest mode there has 96% of its kinetic energy on Cu, and moves the atoms mostly along a. Cu moves furthest."]}, "run_times": {"this_property": ["r²SCAN single point (14 atoms, 192 k-points): 20 s on 4 vCPUs (AMD EPYC).", "r²SCAN single point, 49 runs: from 13 s (14 atoms, 192 k-points) to 50 s (28 atoms, 96 k-points) on 16 vCPUs (AMD EPYC), summing to 19 min.", "r²SCAN single point, 39 runs: from 17 s (28 atoms, 96 k-points) to 77 s (56 atoms, 48 k-points) on 16 vCPUs, summing to 24 min.", "r²SCAN DFPT permittivity and Born charges with their ground state (14 atoms, 128 k-points, further k-points of its own for the field's response): 15 s on 16 vCPUs (AMD EPYC).", "phonopy, phonon spectrum and thermal properties from given force constants (14 atoms): 6 s on 4 vCPUs (Intel Xeon).", "phonopy, phonon density of states from given force constants (14 atoms): 3 s on 4 vCPUs (Intel Xeon).", "phonopy, phonon dispersion from given force constants (14 atoms): 2 s on 4 vCPUs (Intel Xeon).", "Together these used 12 vCPU-hours."]}}